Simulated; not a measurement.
{"formula": "NaMg2AlF8", "space_group": "Cmmm", "property": "refractive index and optical absorption", "method": {"name": "r²SCAN by independent particles, moved to HSE06's gap, without excitons, local fields, phonons or spin–orbit coupling", "program": "dft", "known_error": "In our tests on 54 crystals with direct gaps over 1.2 eV, it missed the refractive index measured below the gap by 3% on average, while Abbe numbers were about a quarter too high, and absorption near the edge was often only half the measured."}, "notes": ["The onsets rest on HSE06's gap, which is too narrow in such halides, and leave out excitons, which lower a real edge and so take back part of that error. In our tests on five, that gap lay from 1.5 eV under the measured edge of absorption to 0.3 above it.", "The remaining notes are on the crystal's structure and ground state.", "The gap of a halide in r²SCAN is typically 25 to 35% too narrow, by our tests."], "values": {"refractive_index_at_long_wavelengths": 1.36, "electronic_permittivity": 1.86, "refractive_index_at_589_nm": 1.37, "refractive_index_at_589_nm_by_polarisation": {"along a": 1.37, "along b": 1.36, "along c": 1.37}, "birefringence_at_long_wavelengths": 0.01, "birefringence_at_589_nm": 0.01, "abbe_number": 130, "onset_of_direct_absorption_at_1_per_μm_eV": 9.4, "onset_above_band_gap_eV": 0.12, "onset_of_direct_absorption_at_10_per_μm_eV": 10.34, "direct_absorption_at_589_nm_per_μm": 0, "efficiency_of_an_ideal_solar_cell_0.5_μm_thick_by_direct_absorption_percent": 0.0}, "structure": {"cell": {"a": 6.438, "b": 6.59, "c": 6.225}, "sites": [["Na", "2a", 0, 0, 0], ["Mg", "4l", 0, 0.5, 0.2484], ["Al", "2d", 0, 0, 0.5], ["F", "4i", 0, 0.3181, 0], ["F", "4j", 0, 0.2859, 0.5], ["F", "8o", 0.1958, 0, 0.2953]], "relaxed_in": "r²SCAN", "starting_structure": "a calculated one from the Alexandria database"}, "ground_state": {"method": "r²SCAN", "program": "dft", "energy_above_hull_meV_per_atom": 32, "magnetic_order": "none"}, "notes_on_the_results": {"notes": ["Every transition is moved up by 1.40 eV, which makes the least direct gap 9.28 eV, as in HSE06. That is also its band gap.", "The transition across r²SCAN's least direct gap, at Γ, is allowed: its Kane energy 2|p|²/m is 1.19 eV, as a mean over polarisations (0.00 along a, 3.6 along b and 0.00 along c).", "Some polarisation reaches 1 per μm at 9.30 eV, and at 10.12 eV all of them do, a spread of 0.83 eV. By axis, it is first reached at 9.74 eV along a, 9.30 eV along b and 10.12 eV along c."]}, "run_times": {"this_property": ["HSE06 single point with band energies (12 atoms, 45 k-points, bands at 5 k-points): 13 s on 16 vCPUs (Intel Xeon).", "r²SCAN single point with independent-particle optics (12 atoms, 144 k-points, 72-point k-mesh for the optics, 82 bands, k·p interpolation between the k-points): 41 s on 4 vCPUs (Intel Xeon).", "r²SCAN single point with independent-particle optics (12 atoms, 144 k-points, 1 k-point for the optics, 26 empty bands): 24 s on 4 vCPUs (Intel Xeon).", "Together these used 7.8 vCPU-minutes."]}}